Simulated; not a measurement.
{"material": "amorphous La₅₂Nb₄₈ oxide", "nominal_atomic_percent": {"La": 17.45, "Nb": 16.11, "O": 66.44}, "how_its_cells_were_made": "The learned potential PET-MAD-S 1.6 cooled 6 melts of about 101 atoms (starting temperature 3600 to 4400 K) at 80 to 96 K/ps, with its pressure corrected to DFT's, to 45% of their starting temperature, and then to 300 K in a few ps. VASP, in r²SCAN+rVV10 without spin, then relaxed each glass's atoms and volume at 0 K. Springs kept the hot anions from pairing. So fast a quench leaves more disorder than a real glass has, and the composition may really crystallise or unmix.", "cell": "Number 4 of 6. One cell's values scatter about the glass's.", "atoms_in_the_cell": {"La": 18, "Nb": 16, "O": 67}, "structure": {"method": "A learned potential's quench, last relaxed in r²SCAN+rVV10 by our DFT code.", "cubic_cell_side_angstrom": 11.398, "positions_angstrom": {"La": [[6.83, 5.62, 7.9], [8.84, 8.32, 8.94], [3.17, 0.28, 5.48], [1.1, 8.95, 3.44], [3.42, 0.05, 1.67], [8.41, 8.88, 2.51], [6.62, 5.79, 3.9], [6.19, 1.89, 7.19], [9.6, 4.15, 6.08], [2.09, 4.5, 5.84], [0.27, 4.89, 9.9], [0.35, 0.35, 10.83], [9.41, 11.35, 5.67], [0.57, 1.98, 3.0], [5.81, 3.15, 0.56], [4.81, 8.96, 8.54], [2.62, 8.09, 11.29], [10.94, 5.61, 2.83]], "Nb": [[9.99, 7.75, 5.63], [6.81, 11.34, 10.75], [8.66, 2.14, 9.24], [3.46, 1.19, 9.76], [3.94, 4.82, 9.28], [7.98, 2.54, 3.55], [5.79, 6.92, 0.34], [4.52, 8.64, 3.31], [0.5, 2.05, 7.68], [9.1, 0.67, 1.38], [10.81, 8.52, 0.27], [8.56, 5.51, 11.13], [2.6, 5.15, 1.4], [6.8, 9.21, 5.86], [1.01, 9.57, 7.86], [4.39, 3.0, 3.81]], "O": [[8.06, 3.77, 10.66], [2.71, 11.05, 10.54], [6.14, 7.94, 2.11], [5.01, 8.38, 10.81], [8.77, 7.15, 4.23], [2.61, 2.53, 4.16], [6.71, 1.68, 9.71], [10.77, 1.78, 6.2], [8.62, 9.27, 6.65], [5.21, 5.2, 10.85], [6.88, 10.0, 9.51], [11.02, 8.43, 7.43], [1.65, 1.26, 1.13], [7.6, 1.92, 1.72], [6.38, 3.53, 3.32], [1.97, 9.76, 6.34], [9.21, 6.55, 6.89], [3.99, 2.93, 10.38], [10.56, 2.28, 9.41], [0.4, 11.37, 8.09], [9.97, 10.41, 1.35], [1.14, 4.05, 1.78], [5.9, 7.94, 4.76], [4.51, 6.5, 8.66], [2.32, 4.87, 8.35], [5.03, 0.5, 11.14], [7.61, 10.19, 4.43], [4.27, 4.7, 4.7], [2.07, 2.2, 6.74], [4.75, 1.79, 2.34], [2.47, 5.35, 10.9], [0.98, 9.53, 0.85], [4.16, 0.67, 8.14], [8.72, 0.69, 10.77], [7.22, 5.69, 1.23], [4.57, 10.39, 3.86], [1.7, 6.6, 2.17], [9.06, 4.01, 3.57], [0.07, 3.93, 7.6], [8.48, 0.87, 7.91], [10.16, 5.16, 0.6], [5.1, 3.9, 8.08], [7.35, 10.73, 1.05], [9.53, 5.92, 9.51], [10.47, 1.79, 0.96], [3.4, 9.12, 1.86], [2.33, 8.8, 8.95], [3.18, 7.9, 4.26], [7.28, 4.9, 5.79], [6.58, 7.97, 7.44], [9.42, 1.04, 3.34], [10.64, 7.93, 2.19], [8.17, 3.49, 7.98], [4.97, 1.85, 5.23], [10.47, 9.45, 4.69], [0.1, 6.9, 4.99], [1.72, 11.28, 3.69], [1.73, 1.9, 9.4], [0.39, 7.18, 10.84], [7.91, 1.99, 5.33], [7.15, 6.76, 10.19], [4.05, 4.18, 2.07], [8.97, 7.94, 0.16], [5.64, 10.42, 6.62], [4.12, 6.64, 1.2], [0.25, 4.12, 4.59], [10.64, 9.59, 10.03]]}}, "density": {"method": "The volume that VASP's r²SCAN+rVV10 gave after the learned potential's quench.", "known_error": "It was 4% from the measured density (root mean square) in 45 oxide glasses and dense films.", "g_per_cm3": 5.67}, "thermal_conductivity": {"method": "Calculated by the harmonic theory of Allen and Feldman, in r²SCAN+rVV10 without spin, by our plane-wave PAW DFT code. That relaxed the cell's atoms again at its volume, to 0.003 eV/Å, and found its force constants by perturbation theory, at 500 eV and Γ. They were interpolated to 4×4×4 wavevectors, with the long-ranged forces of the Born charges. A mode's diffusivity sums its couplings to the others by the heat flux, and we gave that sum's delta function a Gaussian's standard deviation of 0.95 meV, which is four spacings of the lower half of the modes. The modes have Bose–Einstein statistics, and the structure is frozen at every temperature. Anharmonicity, the long free paths of sound waves, any electrons' heat and a film's interfaces are left out.", "known_error": "It usually reads low, and it failed its check on films. For about 55 bulk oxide glasses at room temperature, it gave a median 0.8 of the measured value, and 0.65 to 1.1 for eight in ten. About a quarter of those were measured as diffusivities, which we multiplied by our own heat capacities. For 19 oxide and nitride films the median was 0.8 too, but that range was 0.5 to 1.6, and it predicted the changes between one laboratory's films no better than assuming none. In–Zn and In–Ga–Zn oxides read 0.45 to 0.75, and no oxide of Hf or Zr could be checked. Other temperatures are nearly unchecked, and the cold values can be much lower still, as Si₃N₄'s was at 100 K.", "cautions": ["Some of these results are doubtful; see the notes after them."], "at_300_k_w_per_m_k": 0.719, "along_x_y_and_z_at_300_k_w_per_m_k": [0.815, 0.654, 0.689], "by_temperature_w_per_m_k": {"100 K": 0.386, "150 K": 0.517, "200 K": 0.609, "250 K": 0.674, "300 K": 0.719, "400 K": 0.776, "500 K": 0.808, "600 K": 0.827}, "notes_on_the_results": {"cautions": ["In this cell, some interpolated modes away from Γ are imaginary, and are left out."]}}, "dielectric_response": {"method": "Perturbation theory in r²SCAN+rVV10 by our DFT code, on a shifted 2×2×2 mesh, with the ions' part from the harmonic modes at Γ. One soft mode can dominate that part in a cell.", "known_error": "These weren't themselves checked against measurements. In 356 oxide cells both constants were a median 2% above those of a method in VASP, whose static constant erred by about 25% against measured oxides. That one was 1.6 to 1.8 times too high for five of nine films with much La or Zr, and only 0.4 to 0.6 of the four highest measured constants, those of Nb₂O₅, SrTa₂O₆, LaLuO₃ and a bismuth borate.", "electronic_dielectric_constant": 4.41, "static_dielectric_constant": 25.6, "mean_born_charges_e": {"La": 4.35, "Nb": 5.52, "O": -2.49}}, "run_times": ["r²SCAN+rVV10 relaxation, perturbation theory with a field and Allen–Feldman sums in our DFT code (101 atoms): 604 s on 16 vCPUs (AMD EPYC)."]}